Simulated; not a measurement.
{"material": "ErGa₂ on β-Ga₂O₃(010)", "family": "contacts to zinc oxide and gallium oxide", "design": {"semiconductor": "beta-Ga2O3", "face": "(010)", "contact": "ErGa2"}, "name": "ErGa₂ on β-Ga₂O₃(010)", "semiconductor": "beta-Ga2O3", "semiconductor_face": "(010)", "contact": "ErGa2", "contact_structure": "relaxed from COD 1525485", "contact_space_group": "P6/mmm", "spin": "none, so any magnetic order is left out", "terminating_element": null, "segregated_element": null, "method": "Periodic cells of alternating semiconductor and contact, each with two interfaces and its own orientation of the contact, which takes the strain. The learned potential PET-MAD chose each cell's endings and arrangement. The DFT code then relaxed all but the semiconductor's middle in r²SCAN (PAW, 480 eV). That build's own runs of the bulk crystals set its energies and levels against tables of the crystals' lattices, energies of formation and HSE06 band edges. A barrier joins r²SCAN's Fermi level to the bulk's HSE06 band edges through the electrostatic potential in that middle. It and the interface energy are means of the cell's two interfaces. The interface energy is against the bulk semiconductor and the strained contact, whose strain energy is the learned potential's, at the chemical potentials given, which are in the middle of any range that is left free, and against the pure element for any added atoms. That with no reservoir has each cell at the potentials that favour it least, of those that the two crystals allow. A relaxation has settled once its forces are under 0.12 eV/Å and the next step promises under 0.03 eV, or once they are under 0.35 eV/Å and two steps have gained under 0.03 eV.", "check_against_measurements": {"summary": "This method failed its comparison with measurements on such contacts. Against published electron barriers of 28 contacts on ZnO and β-Ga₂O₃, it was 0.57 eV off (root mean square), and 0.28 eV too low on average. The difference between two contacts was 0.75 eV off, which is worse than the 0.25 eV of predicting none, as it makes barriers vary with the metal far more than measured ones do. Compounds and interface energies are unchecked. That comparison came before the search was made to favour stoichiometric faces, and a rerun of most of its cases was still worse than predicting none. The calculated gaps of ZnO and β-Ga₂O₃ are only 2.50 and 4.19 eV, against a measured 3.35 (as quoted in Allen's thesis, University of Canterbury, 2008) and 4.88 (as quoted by Mock et al., Physical Review B 96, 245205, 2017), so hole barriers are probably too low. So these values are this method's, and aren't known to be a real contact's.", "properties": {}}, "notes": ["the 4f electrons of Er are held in the core, as for a trivalent atom", "every interface is clean and at 0 K; the search lets the outer 3 to 4 Å of each crystal mix, which for a reactive metal can take up most or all of the contact, as that may be only 11 Å thick", "the search is short and can miss the lowest arrangement, and the barriers have no image lowering or band bending", "the k-mesh is shifted to leave out the zone's centre, so states at a band's very edge aren't sampled; a negative barrier means that the Fermi level lies in the band, and its size is rough", "the learned potential was given Y in place of Er", "in choosing the cells, any more or less O than a stoichiometric face has was priced at whichever end of the semiconductor's range of chemical potentials favours it least"], "caution": "Some of these results are doubtful; see the notes after them.", "electron_barrier_eV": 0.51, "hole_barrier_eV": 3.67, "hse06_band_gap_eV": 4.19, "interface_energy_J_per_m2": -0.15, "interface_energy_with_no_reservoir_J_per_m2": 0.45, "values_are": "means over the cells", "cells_without_a_result": 0, "barrier_standard_error_eV": 0.43, "barrier_standard_error_is": "from these cells' scatter", "chemical_potentials_against_the_elements_eV": {"Ga": -0.54, "O": -3.12, "Er": -1.08}, "cells": [{"contact_face": "(11-21)", "contact_strains_percent": [5.6, -0.0], "area_angstrom2": 69.1, "formula": "Er16Ga81O88", "electron_barrier_eV": 0.08, "hole_barrier_eV": 4.11, "interface_energy_J_per_m2": -0.19, "rough_electron_barriers_at_the_semiconductors_upper_and_lower_faces_from_the_field_in_its_middle_eV": [-0.23, 0.39], "depth_of_the_deepest_atom_whose_bonding_differs_from_the_bulks_angstrom": 4.6, "k_mesh": [6, 2, 1], "largest_force_eV_per_angstrom": 0.112, "relaxation_settled": true, "thickest_mixed_layer_angstrom": 2.9, "contact_atoms": 40, "contact_atoms_over_3.6_angstrom_from_the_semiconductors": 16, "structure_from_the_learned_potential": {"lattice_angstrom": [[5.808, 0.0, 0.0], [2.884, 11.902, 0.0], [-0.741, -2.661, 35.064]], "species": ["Ga", "Ga", "Ga", "Ga", "Ga", "Er", "Ga", "Ga", "Ga", "Ga", "O", "Er", "Er", "Ga", "O", "O", "Ga", "Ga", "Er", "O", "Er", "O", "O", "O", "O", "O", "O", "O", "Ga", "Ga", "Ga", "Ga", "O", "O", "Ga", "O", "Ga", "O", "O", "O", "O", "Ga", "O", "Ga", "Ga", "Ga", "Ga", "Ga", "O", "O", "O", "O", "O", "O", "Ga", "Ga", "Ga", "Ga", "O", "O", "O", "O", "O", "O", "Ga", "Ga", "Ga", "Ga", "O", "O", "O", "O", "O", "O", "Ga", "Ga", "Ga", "Ga", "O", "O", "O", "O", "O", "O", "Ga", "Ga", "Ga", "Ga", "O", "O", "O", "O", "O", "O", "Ga", "Ga", "Ga", "Ga", "O", "O", "O", "O", "O", "O", "Ga", "Ga", "Ga", "Ga", "O", "O", "O", "O", "O", "O", "Ga", "Ga", "Ga", "Ga", "O", "O", "O", "O", "O", "O", "Ga", "Ga", "Ga", "Ga", "O", "O", "O", "O", "O", "O", "Ga", "Ga", "O", "Ga", "O", "Ga", "O", "O", "O", "O", "Ga", "O", "O", "O", "O", "Ga", "Ga", "O", "Ga", "Er", "O", "O", "O", "Er", "Er", "O", "Ga", "Ga", "Ga", "Ga", "Ga", "Er", "Er", "Ga", "Ga", "Ga", "Ga", "Er", "Er", "Ga", "Ga", "Ga", "Ga", "Er", "Er", "Ga", "Ga", "Ga", "Ga", "Er", "Er"], "cartesian_positions_angstrom": [[6.05, 9.411, -15.503], [4.85, 3.667, -15.224], [7.494, 7.428, -15.177], [1.683, 3.477, -15.161], [5.436, 1.19, -14.704], [3.263, 10.112, -14.64], [6.467, 11.231, -13.923], [6.39, 5.499, -13.728], [1.882, 1.333, -13.674], [3.37, 6.449, -13.561], [3.806, 9.671, -12.691], [3.3, 3.722, -12.444], [5.553, 8.35, -12.463], [2.948, 0.069, -11.759], [4.958, 3.574, -11.163], [7.34, 8.101, -11.082], [6.095, 5.12, -11.125], [3.025, 6.903, -10.998], [2.504, 10.12, -10.975], [1.844, 3.952, -10.804], [0.672, 1.946, -10.779], [4.481, 0.404, -10.696], [4.382, 11.682, -10.589], [4.479, 8.071, -10.586], [5.896, 5.905, -9.39], [2.916, 5.999, -9.335], [6.129, 9.817, -9.148], [2.612, 2.112, -9.137], [5.749, 7.861, -9.147], [2.762, 4.104, -9.048], [4.156, 1.133, -8.978], [4.61, 10.799, -8.931], [3.0, 9.945, -8.914], [5.741, 2.024, -8.822], [5.717, 4.969, -7.752], [4.1, 4.104, -7.693], [2.932, 6.987, -7.718], [7.164, 7.954, -7.7], [4.57, 7.798, -7.645], [4.265, 0.002, -7.559], [1.478, 3.956, -7.632], [7.41, 9.962, -7.599], [1.56, 0.012, -7.508], [1.308, 1.925, -7.509], [4.355, 10.787, -6.033], [4.335, 1.083, -6.051], [2.979, 4.117, -6.043], [5.715, 7.799, -6.06], [2.747, 9.91, -6.056], [5.927, 1.992, -6.021], [5.929, 9.784, -6.121], [2.773, 2.126, -6.119], [2.84, 6.028, -6.127], [5.83, 5.874, -6.132], [5.802, 4.873, -4.557], [2.89, 7.029, -4.557], [7.328, 10.013, -4.557], [1.364, 1.888, -4.557], [4.192, 3.996, -4.557], [4.5, 7.906, -4.557], [1.58, 3.888, -4.557], [7.111, 8.013, -4.557], [4.309, 0.045, -4.557], [4.382, 11.857, -4.557], [4.339, 10.824, -3.038], [4.352, 1.078, -3.038], [2.982, 4.062, -3.038], [5.709, 7.839, -3.038], [2.729, 9.947, -3.038], [5.962, 1.955, -3.038], [5.926, 9.839, -3.038], [2.766, 2.062, -3.038], [2.847, 5.996, -3.038], [5.844, 5.906, -3.038], [5.802, 4.873, -1.519], [2.89, 7.029, -1.519], [7.328, 10.013, -1.519], [1.364, 1.888, -1.519], [4.192, 3.996, -1.519], [4.5, 7.906, -1.519], [1.58, 3.888, -1.519], [7.111, 8.013, -1.519], [4.309, 0.045, -1.519], [4.382, 11.857, -1.519], [4.339, 10.824, 0.0], [4.352, 1.078, 0.0], [2.982, 4.062, 0.0], [5.709, 7.839, 0.0], [2.729, 9.947, 0.0], [5.962, 1.955, 0.0], [5.926, 9.839, 0.0], [2.766, 2.062, 0.0], [2.847, 5.996, 0.0], [5.844, 5.906, 0.0], [5.802, 4.873, 1.519], [2.89, 7.029, 1.519], [7.328, 10.013, 1.519], [1.364, 1.888, 1.519], [4.192, 3.996, 1.519], [4.5, 7.906, 1.519], [1.58, 3.888, 1.519], [7.111, 8.013, 1.519], [4.309, 0.045, 1.519], [4.382, 11.857, 1.519], [4.339, 10.824, 3.038], [4.352, 1.078, 3.038], [2.982, 4.062, 3.038], [5.709, 7.839, 3.038], [2.729, 9.947, 3.038], [5.962, 1.955, 3.038], [5.926, 9.839, 3.038], [2.766, 2.062, 3.038], [2.847, 5.996, 3.038], [5.844, 5.906, 3.038], [5.802, 4.873, 4.557], [2.89, 7.029, 4.557], [7.328, 10.013, 4.557], [1.364, 1.888, 4.557], [4.192, 3.996, 4.557], [4.5, 7.906, 4.557], [1.58, 3.888, 4.557], [7.111, 8.013, 4.557], [4.309, 0.045, 4.557], [4.382, 11.857, 4.557], [4.363, 10.889, 6.123], [4.358, 1.091, 6.025], [2.983, 4.063, 6.009], [5.678, 7.846, 6.084], [2.754, 9.995, 6.055], [5.979, 1.967, 6.125], [5.946, 9.863, 6.105], [2.749, 2.124, 6.162], [2.855, 5.957, 6.085], [5.847, 5.902, 6.101], [7.364, 9.997, 7.501], [1.341, 1.875, 7.707], [4.203, 3.854, 7.532], [2.987, 7.032, 7.583], [7.215, 8.007, 7.632], [5.61, 5.037, 7.675], [4.386, 11.88, 7.678], [4.612, 7.82, 7.677], [1.234, 3.841, 7.977], [4.298, 0.394, 7.717], [4.256, 2.292, 8.477], [2.896, 5.795, 8.945], [2.732, 10.116, 8.974], [6.038, 9.979, 9.006], [2.637, 1.928, 9.235], [4.379, 10.796, 9.258], [6.308, 7.964, 9.336], [5.863, 5.895, 9.334], [1.574, 4.697, 9.705], [7.291, 11.715, 9.895], [5.727, 1.779, 9.459], [7.81, 7.837, 10.582], [5.062, 8.175, 10.702], [3.76, 6.549, 10.695], [1.504, 1.777, 11.13], [3.605, 1.009, 11.636], [3.788, 10.919, 11.957], [7.887, 9.076, 12.006], [4.29, 2.807, 12.211], [2.273, 4.316, 12.27], [5.348, 9.057, 12.333], [6.766, 11.543, 13.364], [5.487, 5.128, 13.524], [2.69, 6.317, 13.713], [1.026, 0.367, 14.069], [5.185, 2.127, 14.39], [6.599, 7.931, 14.182], [3.828, 8.942, 15.038], [2.388, 2.941, 15.154], [6.808, 9.682, 15.939], [5.378, 3.806, 16.117], [5.233, 11.579, 16.008], [3.692, 5.617, 15.94], [6.748, 6.504, 16.856], [5.351, 0.481, 16.961], [3.864, 7.35, 17.656], [2.559, 1.332, 17.862], [2.332, 9.335, 17.949], [1.052, 3.309, 17.934], [3.863, 4.068, 18.832], [5.167, 10.034, 18.617]]}, "structure_relaxed_in_r2scan": {"lattice_angstrom": [[5.808, 0.0, 0.0], [2.884, 11.902, 0.0], [-0.667, -2.453, 34.83]], "species": ["Ga", "Ga", "Ga", "Ga", "Ga", "Er", "Ga", "Ga", "Ga", "Ga", "O", "Er", "Er", "Ga", "O", "O", "Ga", "Ga", "Er", "O", "Er", "O", "O", "O", "O", "O", "O", "O", "Ga", "Ga", "Ga", "Ga", "O", "O", "Ga", "O", "Ga", "O", "O", "O", "O", "Ga", "O", "Ga", "Ga", "Ga", "Ga", "Ga", "O", "O", "O", "O", "O", "O", "Ga", "Ga", "Ga", "Ga", "O", "O", "O", "O", "O", "O", "Ga", "Ga", "Ga", "Ga", "O", "O", "O", "O", "O", "O", "Ga", "Ga", "Ga", "Ga", "O", "O", "O", "O", "O", "O", "Ga", "Ga", "Ga", "Ga", "O", "O", "O", "O", "O", "O", "Ga", "Ga", "Ga", "Ga", "O", "O", "O", "O", "O", "O", "Ga", "Ga", "Ga", "Ga", "O", "O", "O", "O", "O", "O", "Ga", "Ga", "Ga", "Ga", "O", "O", "O", "O", "O", "O", "Ga", "Ga", "Ga", "Ga", "O", "O", "O", "O", "O", "O", "Ga", "Ga", "O", "Ga", "O", "Ga", "O", "O", "O", "O", "Ga", "O", "O", "O", "O", "Ga", "Ga", "O", "Ga", "Er", "O", "O", "O", "Er", "Er", "O", "Ga", "Ga", "Ga", "Ga", "Ga", "Er", "Er", "Ga", "Ga", "Ga", "Ga", "Er", "Er", "Ga", "Ga", "Ga", "Ga", "Er", "Er", "Ga", "Ga", "Ga", "Ga", "Er", "Er"], "cartesian_positions_angstrom": [[5.979, 9.366, -15.435], [4.8, 3.556, -15.057], [7.392, 7.388, -15.047], [1.603, 3.465, -15.09], [5.478, 1.126, -14.66], [3.208, 9.976, -14.555], [6.474, 11.204, -13.873], [6.37, 5.48, -13.676], [1.964, 1.354, -13.678], [3.312, 6.512, -13.484], [3.776, 9.641, -12.612], [3.279, 3.812, -12.423], [5.515, 8.325, -12.418], [2.934, 0.135, -11.732], [4.903, 3.562, -11.119], [7.252, 8.144, -10.919], [6.066, 5.11, -11.12], [2.958, 6.923, -10.959], [2.472, 10.142, -10.958], [1.816, 3.906, -10.774], [0.627, 1.964, -10.814], [4.495, 0.382, -10.667], [4.346, 11.718, -10.582], [4.446, 8.06, -10.559], [5.896, 5.901, -9.372], [2.903, 5.981, -9.3], [6.103, 9.843, -9.097], [2.641, 2.108, -9.083], [5.792, 7.873, -9.195], [2.766, 4.086, -9.052], [4.192, 1.138, -8.978], [4.58, 10.823, -8.952], [2.979, 9.955, -8.916], [5.778, 2.028, -8.838], [5.726, 4.976, -7.752], [4.109, 4.102, -7.674], [2.952, 6.99, -7.718], [7.176, 7.961, -7.667], [4.592, 7.798, -7.652], [4.285, 0.013, -7.546], [1.494, 3.96, -7.6], [7.406, 9.97, -7.608], [1.554, 0.012, -7.499], [1.324, 1.923, -7.525], [4.356, 10.79, -6.044], [4.341, 1.089, -6.056], [2.977, 4.116, -6.065], [5.725, 7.803, -6.089], [2.743, 9.925, -6.046], [5.94, 1.982, -6.016], [5.934, 9.794, -6.087], [2.772, 2.118, -6.085], [2.851, 6.03, -6.115], [5.834, 5.876, -6.118], [5.802, 4.873, -4.557], [2.89, 7.029, -4.557], [7.328, 10.013, -4.557], [1.364, 1.888, -4.557], [4.192, 3.996, -4.557], [4.5, 7.906, -4.557], [1.58, 3.888, -4.557], [7.111, 8.013, -4.557], [4.309, 0.045, -4.557], [4.382, 11.857, -4.557], [4.339, 10.824, -3.038], [4.352, 1.078, -3.038], [2.982, 4.062, -3.038], [5.709, 7.839, -3.038], [2.729, 9.947, -3.038], [5.962, 1.955, -3.038], [5.926, 9.839, -3.038], [2.766, 2.062, -3.038], [2.847, 5.996, -3.038], [5.844, 5.906, -3.038], [5.802, 4.873, -1.519], [2.89, 7.029, -1.519], [7.328, 10.013, -1.519], [1.364, 1.888, -1.519], [4.192, 3.996, -1.519], [4.5, 7.906, -1.519], [1.58, 3.888, -1.519], [7.111, 8.013, -1.519], [4.309, 0.045, -1.519], [4.382, 11.857, -1.519], [4.339, 10.824, 0.0], [4.352, 1.078, 0.0], [2.982, 4.062, 0.0], [5.709, 7.839, 0.0], [2.729, 9.947, 0.0], [5.962, 1.955, 0.0], [5.926, 9.839, 0.0], [2.766, 2.062, 0.0], [2.847, 5.996, 0.0], [5.844, 5.906, 0.0], [5.802, 4.873, 1.519], [2.89, 7.029, 1.519], [7.328, 10.013, 1.519], [1.364, 1.888, 1.519], [4.192, 3.996, 1.519], [4.5, 7.906, 1.519], [1.58, 3.888, 1.519], [7.111, 8.013, 1.519], [4.309, 0.045, 1.519], [4.382, 11.857, 1.519], [4.339, 10.824, 3.038], [4.352, 1.078, 3.038], [2.982, 4.062, 3.038], [5.709, 7.839, 3.038], [2.729, 9.947, 3.038], [5.962, 1.955, 3.038], [5.926, 9.839, 3.038], [2.766, 2.062, 3.038], [2.847, 5.996, 3.038], [5.844, 5.906, 3.038], [5.802, 4.873, 4.557], [2.89, 7.029, 4.557], [7.328, 10.013, 4.557], [1.364, 1.888, 4.557], [4.192, 3.996, 4.557], [4.5, 7.906, 4.557], [1.58, 3.888, 4.557], [7.111, 8.013, 4.557], [4.309, 0.045, 4.557], [4.382, 11.857, 4.557], [4.382, 10.889, 6.132], [4.355, 1.09, 6.043], [2.97, 4.054, 6.056], [5.701, 7.843, 6.086], [2.762, 10.007, 6.039], [5.982, 1.952, 6.092], [5.964, 9.856, 6.082], [2.752, 2.113, 6.098], [2.88, 5.961, 6.086], [5.842, 5.913, 6.071], [7.412, 9.915, 7.521], [1.335, 1.891, 7.698], [4.267, 3.824, 7.504], [3.03, 6.988, 7.628], [7.251, 7.969, 7.588], [5.666, 5.014, 7.646], [4.416, 11.916, 7.631], [4.647, 7.822, 7.663], [1.366, 3.88, 7.806], [4.291, 0.453, 7.748], [4.263, 2.302, 8.529], [3.035, 5.808, 9.023], [2.794, 10.152, 8.946], [6.06, 9.957, 8.952], [2.614, 2.04, 9.215], [4.422, 10.911, 9.29], [6.191, 7.901, 9.259], [5.992, 5.875, 9.246], [1.678, 4.647, 9.648], [7.282, 11.632, 9.867], [5.792, 1.809, 9.402], [7.698, 7.921, 10.53], [4.991, 8.114, 10.654], [3.531, 6.695, 10.857], [1.511, 1.736, 11.082], [3.584, 0.969, 11.541], [3.689, 10.878, 12.069], [7.796, 9.093, 12.05], [4.317, 2.743, 12.121], [2.303, 4.256, 12.255], [5.323, 9.105, 12.219], [6.727, 11.579, 13.295], [5.454, 5.071, 13.475], [2.581, 6.219, 13.782], [0.953, 0.303, 14.112], [5.183, 2.116, 14.331], [6.514, 7.898, 14.072], [3.769, 9.004, 14.874], [2.383, 2.908, 15.051], [6.694, 9.635, 15.858], [5.321, 3.737, 16.099], [5.301, 11.671, 15.943], [3.743, 5.614, 15.886], [6.75, 6.513, 16.764], [5.372, 0.494, 16.972], [3.84, 7.392, 17.517], [2.578, 1.401, 17.812], [2.392, 9.383, 17.738], [1.224, 3.536, 17.742], [3.924, 4.102, 18.797], [5.204, 10.017, 18.444]]}}, {"contact_face": "(11-21)", "contact_strains_percent": [5.6, -0.1], "area_angstrom2": 69.1, "formula": "Er15Ga76O83", "electron_barrier_eV": 0.94, "hole_barrier_eV": 3.24, "interface_energy_J_per_m2": -0.11, "rough_electron_barriers_at_the_semiconductors_upper_and_lower_faces_from_the_field_in_its_middle_eV": [1.09, 0.8], "k_mesh": [6, 2, 1], "largest_force_eV_per_angstrom": 0.077, "relaxation_settled": true, "thickest_mixed_layer_angstrom": 2.8, "contact_atoms": 37, "contact_atoms_over_3.6_angstrom_from_the_semiconductors": 15, "structure_from_the_learned_potential": {"lattice_angstrom": [[5.808, 0.0, 0.0], [2.884, 11.902, 0.0], [2.608, 5.33, 33.172]], "species": ["Ga", "Ga", "Ga", "Ga", "Ga", "Er", "Ga", "O", "Ga", "Ga", "Ga", "Er", "Er", "Er", "O", "Ga", "Ga", "Er", "O", "O", "O", "O", "Ga", "O", "O", "O", "O", "O", "O", "Ga", "Ga", "Ga", "Ga", "O", "Ga", "Ga", "Ga", "Ga", "O", "O", "O", "O", "O", "O", "Ga", "Ga", "Ga", "Ga", "O", "O", "O", "O", "O", "O", "Ga", "Ga", "Ga", "Ga", "O", "O", "O", "O", "O", "O", "Ga", "Ga", "Ga", "Ga", "O", "O", "O", "O", "O", "O", "Ga", "Ga", "Ga", "Ga", "O", "O", "O", "O", "O", "O", "Ga", "Ga", "Ga", "Ga", "O", "O", "O", "O", "O", "O", "Ga", "Ga", "Ga", "Ga", "O", "O", "O", "O", "O", "O", "Ga", "Ga", "Ga", "Ga", "O", "O", "O", "O", "O", "O", "Ga", "Ga", "Ga", "Ga", "O", "O", "O", "O", "O", "O", "Ga", "Ga", "O", "O", "O", "Ga", "Ga", "O", "O", "O", "O", "Ga", "O", "Ga", "O", "O", "Ga", "Ga", "O", "O", "O", "O", "O", "Er", "O", "Ga", "Er", "Er", "Ga", "Ga", "Er", "Ga", "Ga", "Ga", "Ga", "Ga", "Er", "Er", "Ga", "Ga", "Ga", "Ga", "Er", "Er", "Ga", "Ga", "Ga", "Ga", "Er", "Er"], "cartesian_positions_angstrom": [[5.891, 2.824, -13.929], [7.326, 8.548, -13.776], [3.002, 2.693, -13.595], [2.796, 10.785, -13.51], [4.414, 4.886, -13.601], [4.239, 7.818, -12.921], [4.423, 0.736, -12.078], [5.806, 2.225, -12.107], [7.008, 6.998, -11.84], [4.59, 10.518, -11.806], [2.677, 4.816, -11.695], [1.74, 1.534, -10.94], [7.402, 9.881, -10.799], [5.602, 4.187, -10.865], [5.978, 2.233, -9.368], [4.458, 1.071, -9.34], [4.325, 10.813, -9.288], [5.187, 7.569, -9.186], [5.938, 5.512, -9.244], [5.913, 9.776, -9.138], [3.196, 6.237, -9.06], [2.848, 2.078, -9.127], [2.953, 4.337, -9.012], [2.809, 9.731, -9.019], [4.395, 0.075, -7.754], [4.375, 11.858, -7.733], [4.182, 3.953, -7.593], [6.95, 7.959, -7.579], [1.638, 3.893, -7.62], [1.48, 1.883, -7.636], [7.272, 9.996, -7.597], [5.807, 4.767, -7.562], [2.734, 7.068, -7.493], [4.298, 8.008, -7.319], [4.316, 10.854, -6.124], [4.396, 1.029, -6.137], [2.996, 4.036, -6.028], [5.686, 7.849, -6.03], [2.687, 10.013, -6.101], [6.004, 1.946, -6.163], [5.915, 9.892, -6.102], [2.8, 2.032, -6.107], [2.772, 5.946, -6.042], [5.806, 5.876, -6.108], [5.802, 4.873, -4.557], [2.89, 7.029, -4.557], [7.328, 10.013, -4.557], [1.364, 1.888, -4.557], [4.192, 3.996, -4.557], [4.5, 7.906, -4.557], [1.58, 3.888, -4.557], [7.111, 8.013, -4.557], [4.309, 0.045, -4.557], [4.382, 11.857, -4.557], [4.339, 10.824, -3.038], [4.352, 1.078, -3.038], [2.982, 4.062, -3.038], [5.709, 7.839, -3.038], [2.729, 9.947, -3.038], [5.962, 1.955, -3.038], [5.926, 9.839, -3.038], [2.766, 2.062, -3.038], [2.847, 5.996, -3.038], [5.844, 5.906, -3.038], [5.802, 4.873, -1.519], [2.89, 7.029, -1.519], [7.328, 10.013, -1.519], [1.364, 1.888, -1.519], [4.192, 3.996, -1.519], [4.5, 7.906, -1.519], [1.58, 3.888, -1.519], [7.111, 8.013, -1.519], [4.309, 0.045, -1.519], [4.382, 11.857, -1.519], [4.339, 10.824, 0.0], [4.352, 1.078, 0.0], [2.982, 4.062, 0.0], [5.709, 7.839, 0.0], [2.729, 9.947, 0.0], [5.962, 1.955, 0.0], [5.926, 9.839, 0.0], [2.766, 2.062, 0.0], [2.847, 5.996, 0.0], [5.844, 5.906, 0.0], [5.802, 4.873, 1.519], [2.89, 7.029, 1.519], [7.328, 10.013, 1.519], [1.364, 1.888, 1.519], [4.192, 3.996, 1.519], [4.5, 7.906, 1.519], [1.58, 3.888, 1.519], [7.111, 8.013, 1.519], [4.309, 0.045, 1.519], [4.382, 11.857, 1.519], [4.339, 10.824, 3.038], [4.352, 1.078, 3.038], [2.982, 4.062, 3.038], [5.709, 7.839, 3.038], [2.729, 9.947, 3.038], [5.962, 1.955, 3.038], [5.926, 9.839, 3.038], [2.766, 2.062, 3.038], [2.847, 5.996, 3.038], [5.844, 5.906, 3.038], [5.802, 4.873, 4.557], [2.89, 7.029, 4.557], [7.328, 10.013, 4.557], [1.364, 1.888, 4.557], [4.192, 3.996, 4.557], [4.5, 7.906, 4.557], [1.58, 3.888, 4.557], [7.111, 8.013, 4.557], [4.309, 0.045, 4.557], [4.382, 11.857, 4.557], [4.331, 10.844, 6.085], [4.33, 1.064, 6.092], [2.986, 4.077, 6.025], [5.706, 7.821, 6.091], [2.716, 9.966, 6.104], [5.925, 1.977, 6.045], [5.906, 9.838, 6.082], [2.75, 2.074, 6.104], [2.852, 5.985, 6.073], [5.859, 5.885, 6.106], [1.311, 1.918, 7.531], [7.289, 10.004, 7.587], [4.235, 3.974, 7.563], [7.104, 7.966, 7.608], [1.598, 3.902, 7.597], [2.863, 7.0, 7.609], [5.821, 4.899, 7.654], [4.326, 11.903, 7.62], [4.5, 7.798, 7.649], [4.254, 0.103, 7.674], [5.824, 9.763, 8.904], [3.014, 4.051, 8.979], [5.938, 2.181, 9.016], [4.275, 10.738, 9.073], [2.796, 5.897, 9.102], [2.63, 10.024, 9.133], [4.38, 1.197, 9.164], [5.653, 7.826, 9.208], [5.774, 5.832, 9.274], [2.786, 2.166, 9.273], [4.979, 11.512, 10.61], [6.893, 8.116, 10.681], [4.345, 8.027, 10.703], [6.95, 10.35, 10.782], [4.963, 0.464, 10.779], [5.746, 4.819, 10.84], [1.134, 1.452, 10.837], [2.628, 6.806, 11.03], [3.653, 4.118, 11.92], [4.898, 8.316, 12.472], [1.083, 3.892, 13.364], [6.136, 9.999, 13.812], [2.635, 8.846, 13.748], [6.731, 6.88, 13.794], [4.05, 2.822, 13.917], [2.228, 1.152, 13.892], [5.399, 0.174, 14.877], [3.852, 6.1, 14.75], [5.304, 11.469, 15.809], [6.81, 5.496, 15.895], [4.067, 9.316, 15.74], [5.355, 3.487, 15.892], [2.506, 2.658, 16.752], [7.045, 8.602, 16.634], [5.378, 1.832, 17.654], [4.437, 7.477, 17.413], [6.957, 11.657, 17.577], [2.614, 5.787, 17.713], [5.453, 4.855, 18.733], [4.031, 10.885, 18.534]]}, "structure_relaxed_in_r2scan": {"lattice_angstrom": [[5.808, 0.0, 0.0], [2.884, 11.902, 0.0], [2.586, 5.245, 32.927]], "species": ["Ga", "Ga", "Ga", "Ga", "Ga", "Er", "Ga", "O", "Ga", "Ga", "Ga", "Er", "Er", "Er", "O", "Ga", "Ga", "Er", "O", "O", "O", "O", "Ga", "O", "O", "O", "O", "O", "O", "Ga", "Ga", "Ga", "Ga", "O", "Ga", "Ga", "Ga", "Ga", "O", "O", "O", "O", "O", "O", "Ga", "Ga", "Ga", "Ga", "O", "O", "O", "O", "O", "O", "Ga", "Ga", "Ga", "Ga", "O", "O", "O", "O", "O", "O", "Ga", "Ga", "Ga", "Ga", "O", "O", "O", "O", "O", "O", "Ga", "Ga", "Ga", "Ga", "O", "O", "O", "O", "O", "O", "Ga", "Ga", "Ga", "Ga", "O", "O", "O", "O", "O", "O", "Ga", "Ga", "Ga", "Ga", "O", "O", "O", "O", "O", "O", "Ga", "Ga", "Ga", "Ga", "O", "O", "O", "O", "O", "O", "Ga", "Ga", "Ga", "Ga", "O", "O", "O", "O", "O", "O", "Ga", "Ga", "O", "O", "O", "Ga", "Ga", "O", "O", "O", "O", "Ga", "O", "Ga", "O", "O", "Ga", "Ga", "O", "O", "O", "O", "O", "Er", "O", "Ga", "Er", "Er", "Ga", "Ga", "Er", "Ga", "Ga", "Ga", "Ga", "Ga", "Er", "Er", "Ga", "Ga", "Ga", "Ga", "Er", "Er", "Ga", "Ga", "Ga", "Ga", "Er", "Er"], "cartesian_positions_angstrom": [[5.808, 2.878, -13.796], [7.29, 8.622, -13.672], [2.974, 2.754, -13.438], [2.806, 10.801, -13.436], [4.412, 4.932, -13.532], [4.248, 7.839, -12.842], [4.389, 0.722, -12.044], [5.762, 2.246, -11.973], [6.989, 7.018, -11.775], [4.645, 10.53, -11.796], [2.713, 4.842, -11.659], [1.682, 1.482, -10.882], [7.398, 9.907, -10.76], [5.69, 4.256, -10.89], [6.014, 2.177, -9.288], [4.457, 1.047, -9.338], [4.33, 10.8, -9.284], [5.22, 7.554, -9.161], [5.959, 5.518, -9.219], [5.93, 9.764, -9.103], [3.268, 6.252, -9.032], [2.854, 2.061, -9.141], [2.983, 4.356, -9.041], [2.796, 9.746, -9.002], [4.384, 0.065, -7.73], [4.381, 11.852, -7.71], [4.197, 3.951, -7.596], [6.956, 7.944, -7.561], [1.66, 3.897, -7.613], [1.457, 1.882, -7.66], [7.274, 9.994, -7.593], [5.823, 4.761, -7.557], [2.756, 7.079, -7.495], [4.314, 8.028, -7.316], [4.319, 10.851, -6.131], [4.39, 1.034, -6.143], [3.003, 4.033, -6.055], [5.689, 7.851, -6.038], [2.69, 10.006, -6.082], [6.002, 1.945, -6.144], [5.923, 9.892, -6.074], [2.793, 2.032, -6.095], [2.785, 5.95, -6.036], [5.802, 5.873, -6.097], [5.802, 4.873, -4.557], [2.89, 7.029, -4.557], [7.328, 10.013, -4.557], [1.364, 1.888, -4.557], [4.192, 3.996, -4.557], [4.5, 7.906, -4.557], [1.58, 3.888, -4.557], [7.111, 8.013, -4.557], [4.309, 0.045, -4.557], [4.382, 11.857, -4.557], [4.339, 10.824, -3.038], [4.352, 1.078, -3.038], [2.982, 4.062, -3.038], [5.709, 7.839, -3.038], [2.729, 9.947, -3.038], [5.962, 1.955, -3.038], [5.926, 9.839, -3.038], [2.766, 2.062, -3.038], [2.847, 5.996, -3.038], [5.844, 5.906, -3.038], [5.802, 4.873, -1.519], [2.89, 7.029, -1.519], [7.328, 10.013, -1.519], [1.364, 1.888, -1.519], [4.192, 3.996, -1.519], [4.5, 7.906, -1.519], [1.58, 3.888, -1.519], [7.111, 8.013, -1.519], [4.309, 0.045, -1.519], [4.382, 11.857, -1.519], [4.339, 10.824, 0.0], [4.352, 1.078, 0.0], [2.982, 4.062, 0.0], [5.709, 7.839, 0.0], [2.729, 9.947, 0.0], [5.962, 1.955, 0.0], [5.926, 9.839, 0.0], [2.766, 2.062, 0.0], [2.847, 5.996, 0.0], [5.844, 5.906, 0.0], [5.802, 4.873, 1.519], [2.89, 7.029, 1.519], [7.328, 10.013, 1.519], [1.364, 1.888, 1.519], [4.192, 3.996, 1.519], [4.5, 7.906, 1.519], [1.58, 3.888, 1.519], [7.111, 8.013, 1.519], [4.309, 0.045, 1.519], [4.382, 11.857, 1.519], [4.339, 10.824, 3.038], [4.352, 1.078, 3.038], [2.982, 4.062, 3.038], [5.709, 7.839, 3.038], [2.729, 9.947, 3.038], [5.962, 1.955, 3.038], [5.926, 9.839, 3.038], [2.766, 2.062, 3.038], [2.847, 5.996, 3.038], [5.844, 5.906, 3.038], [5.802, 4.873, 4.557], [2.89, 7.029, 4.557], [7.328, 10.013, 4.557], [1.364, 1.888, 4.557], [4.192, 3.996, 4.557], [4.5, 7.906, 4.557], [1.58, 3.888, 4.557], [7.111, 8.013, 4.557], [4.309, 0.045, 4.557], [4.382, 11.857, 4.557], [4.338, 10.843, 6.09], [4.344, 1.063, 6.099], [2.992, 4.073, 6.052], [5.708, 7.82, 6.103], [2.72, 9.972, 6.084], [5.945, 1.963, 6.047], [5.914, 9.84, 6.06], [2.76, 2.068, 6.083], [2.857, 5.983, 6.065], [5.853, 5.88, 6.101], [1.34, 1.915, 7.554], [7.302, 9.994, 7.584], [4.239, 3.977, 7.567], [7.112, 7.968, 7.569], [1.616, 3.904, 7.591], [2.87, 6.988, 7.615], [5.832, 4.89, 7.66], [4.33, 11.893, 7.611], [4.499, 7.811, 7.631], [4.272, 0.087, 7.656], [5.834, 9.766, 8.893], [3.04, 4.04, 9.02], [5.95, 2.162, 9.016], [4.282, 10.732, 9.075], [2.788, 5.901, 9.101], [2.637, 10.019, 9.12], [4.392, 1.177, 9.159], [5.662, 7.83, 9.2], [5.772, 5.857, 9.242], [2.772, 2.112, 9.208], [5.005, 11.509, 10.594], [6.953, 8.124, 10.609], [4.358, 7.97, 10.676], [6.953, 10.337, 10.756], [5.01, 0.411, 10.739], [5.805, 5.015, 10.912], [1.158, 1.423, 10.803], [2.63, 6.802, 11.011], [3.657, 3.949, 11.748], [4.782, 8.38, 12.476], [1.049, 3.908, 13.293], [6.09, 9.945, 13.792], [2.587, 8.901, 13.659], [6.678, 6.942, 13.718], [3.998, 2.871, 13.861], [2.214, 1.194, 13.829], [5.365, 0.185, 14.757], [3.802, 6.115, 14.727], [5.241, 11.468, 15.712], [6.733, 5.531, 15.803], [3.969, 9.329, 15.658], [5.269, 3.556, 15.836], [2.471, 2.636, 16.606], [6.945, 8.581, 16.548], [5.369, 1.798, 17.49], [4.306, 7.536, 17.382], [6.95, 11.625, 17.412], [2.568, 5.756, 17.571], [5.427, 4.882, 18.544], [3.991, 10.854, 18.397]]}}], "notes_on_the_results": {"notes": ["in cells 1 and 2 one or more of the contact's atoms have at least four O neighbours, as in their oxide, which the mixed layer's thickness can miss; the barrier is that of this reacted interface", "in cell 2 part of the thin contact has sheared or left its crystal's sites, and the interface energy includes what that gained", "at electron barriers under 0.31 eV the Fermi level is inside r²SCAN's own conduction band, whose electrons may hold the barrier up", "in all of its cells the two crystals have mixed, so the interface isn't abrupt: the barrier there is that of the mixed layer found, and not of the contact's own crystal and face, and the interface energy includes the heat of that reaction, as far as this thin cell and short search let it go", "the search could add or remove atoms at the chemical potentials given, as if from a reservoir, and the interface energy includes what that gained; had the two crystals been their only source, with pure elements left over, the same cells would give 0.45 J/m², or less if those elements reacted in turn", "the valence edge is the highest level on the k-mesh, without spin–orbit coupling, so the gap and the hole barrier may be a little over this method's converged values", "the bulk lattices, and any relaxation that isn't's, with its printed forces, are from older builds, which hold a lanthanide's 4f shell in the core by other PAW files: pslibrary's, with an added f projector"]}, "run_times": ["structure search with the learned potential PET-MAD, 2 runs (174 to 185 atoms): 679 to 824 s each on 16 vCPUs (AMD EPYC).", "r²SCAN relaxation, 2 runs (174 to 185 atoms): 333 to 385 s each on 16 vCPUs (Intel Xeon).", "r²SCAN single point of a contact's cell, 2 runs (174 to 185 atoms): 58 to 98 s each on 32 vCPUs (AMD EPYC, Intel Xeon).", "r²SCAN single point of the bulk semiconductor in the DFT code (10 atoms): 6 s on 16 vCPUs (AMD EPYC).", "r²SCAN single points of the bulk references in the DFT code, 5 runs (2 to 10 atoms): 3 to 8 s each on 8 vCPUs (AMD EPYC, Intel Xeon)."]}